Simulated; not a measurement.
{"formula": "Ba2FeO3F", "space_group": "P4/nmm", "property": "dielectric response", "method": {"name": "r²SCAN+U (U = 2.5 eV on Fe) finite displacements for the vibrations and the Born charges, by forces and Berry phases, and HSE06 perturbation theory for the electronic permittivity, at 0 K, in its magnetic order and averaged over that order's domains", "program": "dft", "known_error": "In our tests of this method on magnetic insulators in which HSE06 gave a value, most of them with a U, the electronic permittivity was typically 5% from the measured one (12 crystals, whose mean errors reached 10%), and the static one typically 7% (15, many measured at room temperature, whose mean errors reached 21%)."}, "notes": ["Perturbation theory here doesn't take r²SCAN with spin, so the electronic permittivity is HSE06's, on the same structure.", "The indices and the reflectance, at normal incidence, hold well below the gap and above the vibrations, and the polarisability is by Clausius and Mossotti's relation. A single permittivity is a mean over directions, and the single index and the reflectance follow from the mean electronic permittivity. The principal indices are listed lowest first, and the birefringence is their spread.", "Tensors have x along a and y in the plane of a and b, and a Born tensor is that of the atom at its site's listed position, with a row for each direction of the field. An element's sites are numbered in the structure's order.", "The listed frequencies are harmonic, at Γ and transverse, with each degenerate set given once. Stability away from Γ wasn't calculated.", "The remaining notes are on the crystal's structure and ground state.", "In our tests on oxides, the gap in r²SCAN with a U missed measured ones by 0.5 eV on average, and was about as often too wide as too narrow.", "r²SCAN+U can choose the wrong magnetic order, or give one to a crystal that really has none."], "values": {"static_permittivity": 16.1, "electronic_permittivity": 3.84, "ionic_permittivity": 12.3, "refractive_index": 1.96, "principal_refractive_indices": [1.859, 2.009, 2.009], "birefringence": 0.149, "reflectance_below_the_gap": 0.105, "electronic_polarisability_Å3_per_formula_unit": 12.9, "static_permittivity_tensor": [[18.1, 0, 0], [0, 18.1, 0], [0, 0, 12.2]], "electronic_permittivity_tensor": [[4.03, 0, 0], [0, 4.03, 0], [0, 0, 3.46]], "born_charges_e": [{"site": "Ba1", "mean": 2.54, "tensor": [[2.65, 0, 0], [0, 2.65, 0], [0, 0, 2.31]]}, {"site": "Ba2", "mean": 2.77, "tensor": [[2.49, 0, 0], [0, 2.49, 0], [0, 0, 3.32]]}, {"site": "Fe", "mean": 3.38, "tensor": [[4.07, 0, 0], [0, 4.07, 0], [0, 0, 1.99]]}, {"site": "O1", "mean": -2.17, "tensor": [[-2.06, 0, 0], [0, -2.06, 0], [0, 0, -2.41]]}, {"site": "O2", "mean": -2.49, "tensor": [[-2.24, 0, 0], [0, -3.61, 0], [0, 0, -1.62]]}, {"site": "F", "mean": -1.53, "tensor": [[-1.3, 0, 0], [0, -1.3, 0], [0, 0, -1.98]]}], "infrared_active_frequencies_cm-1": [80, 117, 135, 169, 176, 234, 247, 286, 421, 480, 571], "permittivity_that_each_adds": [0.38, 0.49, 2.22, 1.21, 1.44, 0.69, 1.12, 4.11, 0.18, 0.31, 0.12], "other_optical_frequencies_cm-1": [43, 93, 96, 151, 154, 171, 183, 225, 254, 264, 265, 286, 450, 480, 577], "highest_polar_longitudinal_frequency_cm-1": 615}, "structure": {"origin_choice": 2, "cell": {"a": 3.977, "c": 14.068}, "sites": [["Ba", "2c", 0.25, 0.25, 0.1044], ["Ba", "2c", 0.25, 0.25, 0.3773], ["Fe", "2c", 0.25, 0.25, 0.7738], ["O", "2c", 0.25, 0.25, 0.9098], ["O", "4f", 0.75, 0.25, 0.25], ["F", "2c", 0.25, 0.25, 0.572]], "relaxed_in": "r²SCAN+U (U = 2.5 eV on Fe)", "starting_structure": "a calculated one from the Open Quantum Materials Database"}, "ground_state": {"method": "r²SCAN+U", "program": "dft", "energy_above_hull_meV_per_atom": 0, "magnetic_order": "antiferromagnetic"}, "notes_on_the_results": {"notes": ["Of the 12.3 that the ions add to the mean permittivity, 4.11 comes from the vibration at 286 cm⁻¹ (kinetic energy 75% O and 24% Fe), 2.22 from that at 135 cm⁻¹ (89% F and 11% Ba) and 1.44 from that at 176 cm⁻¹ (38% Fe, 32% Ba and 24% O). The lowest vibration that adds 0.1 or more is at 80 cm⁻¹ (93% Ba), and adds 0.38. The polar vibrations' mean frequency, weighted by what each adds and taken over inverse squares, is 178 cm⁻¹.", "The lowest optical vibration's kinetic energy is 70% Ba, 15% Fe and 12% O, and the highest one's 80% O and 19% Fe.", "The structure's symmetry forbids piezoelectricity.", "For comparison, the crystal was relaxed again and calculated wholly in PBEsol, with a U of 3.5 eV on Fe. Its volume there is 2.4% smaller. Its gap on the k-mesh is then 2.23 eV. That gives a mean electronic permittivity of 4.73 and a static one of 18.2, with the lowest vibration at 43 cm⁻¹. That relaxation, and any run in PBEsol with phonons or Berry phases, count in this record's times, but not in its values."]}, "run_times": {"this_property": ["r²SCAN+U finite-difference Γ-point phonons with their ground state (28 atoms, 32 k-points, spin-polarised): 6.8 min on 16 vCPUs (Intel Xeon).", "r²SCAN+U single point with Berry-phase polarisation, 19 runs (28 atoms, 50 k-points, spin-polarised): 10 to 81 s each on 16 vCPUs, summing to 14 min.", "HSE06 single point (28 atoms, 16 k-points, spin-polarised): 35 s on 16 vCPUs (AMD EPYC).", "HSE06 DFPT permittivity and Born charges with their ground state (28 atoms, 16 k-points, further k-points of its own for the field's response, spin-polarised): 8.6 min on 32 vCPUs (Intel Xeon).", "PBEsol+U single point (28 atoms, 32 k-points, spin-polarised): 19 s on 4 vCPUs (AMD EPYC).", "PBEsol+U single point (28 atoms, 100 k-points, spin-polarised): 16 s on 16 vCPUs (AMD EPYC).", "PBEsol+U relaxation (28 atoms, 32 k-points, spin-polarised, 7 steps): 27 s on 16 vCPUs (AMD EPYC).", "PBEsol+U single point with band energies, 2 runs (28 atoms, 100 k-points, spin-polarised): 32 s (bands at 34 k-points) and 37 s (bands at 62 k-points) on 16 vCPUs (AMD EPYC).", "PBEsol+U DFPT Γ-point phonons, permittivity and Born charges with their ground state (28 atoms, 32 k-points, further k-points of its own for the field's response, spin-polarised): 3.3 min on 16 vCPUs (Intel Xeon).", "Together these used 12 vCPU-hours."]}}